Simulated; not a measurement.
{"formula": "KScCl2F2", "space_group": "P4/mmm", "property": "band gap", "method": {"name": "HSE06, without phonons or spin–orbit coupling, but for the values that name the coupling", "program": "dft"}, "structure": {"cell": {"a": 4.02, "c": 8.36}, "sites": [["K", "1a", 0, 0, 0], ["Sc", "1d", 0.5, 0.5, 0.5], ["Cl", "2h", 0.5, 0.5, 0.2011], ["F", "2e", 0, 0.5, 0.5]], "relaxed_in": "r²SCAN", "starting_structure": "a calculated one, made by putting other elements into a structure from the Materials Project or the Crystallography Open Database and relaxing it with the learned potential PET-OMat"}, "values": {"band_gap_eV": 6.1, "gap_type": "indirect", "valence_top_at": "R", "conduction_bottom_at": "Γ", "least_direct_gap_eV": 6.14, "least_direct_gap_at": "R", "band_gap_with_spin_orbit_eV": 6.09}, "ground_state": {"method": "r²SCAN", "program": "dft", "energy_above_hull_meV_per_atom": 5, "band_gap_eV": 4.82, "magnetic_order": "none"}, "notes_on_the_results": {"notes": ["The gap with spin–orbit coupling is HSE06's, less the 0.01 eV that the coupling takes from the gap in r²SCAN on this structure."], "on_the_method": {"known_error": "In our tests on 19 halides to which it gave over 6 eV, HSE06 was 2 eV narrower than the measured gap on average."}}, "run_times": {"this_property": ["HSE06 single point with band energies (6 atoms, 75 k-points, bands at 5 k-points): 6 s on 16 vCPUs (AMD EPYC).", "r²SCAN+SOC single point with band energies (6 atoms, 64 k-points, with a search for the band edges over many further k-points): 4 s on 16 vCPUs (AMD EPYC).", "Together these used 2.7 vCPU-minutes.", "Of these, the runs added for a study of the band edges with spin–orbit coupling (methods run: r²SCAN+SOC) used 64 vCPU-seconds.", "A calculation may also rest on runs that weren't added for it."]}}